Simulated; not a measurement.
{"formula": "CrFeAs", "space_group": "P-62m", "property": "optical response and colour of a metal", "method": {"name": "r²SCAN", "program": "dft", "known_error": "In our tests on 21 metals, its reflectance near 633 nm missed the measured one by 4 percentage points in the median, but by 19 to 28 in copper, TiN and AuAl₂, and in an earlier test by 38 in VN."}, "notes": ["The spectrum is that of independent particles, without local fields or spin–orbit coupling. The free electrons' damping isn't calculated, but taken as 0.1 eV. The transitions between bands are smeared by 0.1 eV, and their lifetimes, which would smooth peaks and dips, are left out.", "A reflectance is a flat surface's at normal incidence, and the colour is that of its mirror reflection in daylight. They and ε are means over polarisations. The film is free-standing and has that mean ε, and the sunlight is AM1.5G. The sphere is far smaller than the wavelength, and a value for a range is a mean over photon energy.", "These are the figures of the magnetic order that is given, and can change much with that order. The plasma energy and colour can be far off if the moments are false.", "The lowest plasmon is taken as the first energy at which ε₁ rises through zero with an ε₂ under 2, or under 5 if that zero is sharp. The strongest peak of energy loss can lie far higher. Over 8 eV ε₁ often grazes zero, so the plasmon can be many eV wide, and another zero could have counted. Its energy hasn't been tested against measurement.", "The remaining notes are on the crystal's structure and ground state.", "r²SCAN puts the magnetic metals Cr, Fe and Co too low in energy beside many of their compounds, so one that has been made can seem unstable, most of all where that element is among its competing phases.", "r²SCAN can give a metal moments that are too large, or that the real one lacks, and can choose the wrong order.", "r²SCAN's large moments on Cr made several metals' volumes over 5% too large in our tests."], "caution": "The crystal's structure or ground state is in some doubt; see the notes after the results.", "structure": {"cell": {"a": 6.218, "c": 3.903}, "sites": [["Cr", "3f", 0.4155, 0, 0], ["Fe", "3g", 0.7601, 0, 0.5], ["As", "1a", 0, 0, 0], ["As", "2d", "1/3", "2/3", 0.5]], "relaxed_in": "r²SCAN", "starting_structure": "a calculated one from the Materials Project"}, "values": {"unscreened_plasma_energy_of_free_electrons_eV": 1.97, "polarisation_of_plasmon_and_onset": "none, as they are those of the mean ε", "lowest_plasmon_eV": 19.47, "interband_onset_eV": null, "reflectance_percent": {"450 nm": 44, "550 nm": 44, "633 nm": 46, "650 nm": 47}, "permittivity_at_633_nm": {"ε1": 6.1, "ε2": 17}, "interband_ε2": {"0.5 eV": 35, "0.75 eV": 24, "1 eV": 19, "1.25 eV": 19, "1.5 eV": 21, "2 eV": 16, "3 eV": 14, "5 eV": 9.9}, "colour_CIELAB": {"L*": 73, "a*": 1, "b*": 0, "C*": 1}, "sunlight_absorbed_by_an_opaque_piece_percent": 53, "daylight_through_a_10_nm_film_percent": 28, "width_of_hyperbolic_range_eV": 0.0, "absorption_of_a_small_sphere_in_water_um2_per_um3": {"400 to 700 nm": 13, "700 to 1350 nm": 4.8}, "mean_interband_ε2_from_800_to_2500_nm": 22}, "measured": ["Measured: plasma energy 1.46 eV (in the basal plane, 6 K, reflectance).", "Measured: plasma energy 0.879 eV (along c, 6 K, reflectance)."], "ground_state": {"method": "r²SCAN", "program": "dft", "energy_above_hull_meV_per_atom": 127, "magnetic_order": "ferrimagnetic"}, "notes_on_the_results": {"notes": ["The free electrons' plasma energy is 1.97 eV (1.9 across c and 2.0 along c). The mean ε₁ first rises through zero at 0.34 eV, but with an ε₂ of 50 that is too damped to count as a plasmon. The lowest zero that is sharp, or has little loss, is the plasmon at 19.47 eV.", "The mean ε₂ of the transitions between bands is already over 1 at 0.3 eV, the lowest energy that is looked at, so no onset is given. A clear window, in which it stays under 1 just above the plasmon, is looked for only where the plasmon lies under 5 eV.", "The absorption of a small sphere of it in water has no strong, clear peak between 0.5 and 5 eV, but rises to 44 μm² per μm³ by 5 eV. The sphere's plasmon needs ε₁ near −3.5 and a small ε₂.", "From 5.46 eV to 6.82 eV, ε₁ is negative for one polarisation and positive for another, and that is the widest of several such stretches. But to count as hyperbolic it has to be larger in size than ε₂ in both, and no such range is 0.05 eV wide. Within that stretch it comes nearest at 5.88 eV, where ε is −1.0 + 8.2i across c and 0.87 + 7.2i along c.", "The remaining notes are on the crystal's structure and ground state.", "Another structure of this formula, one built by analogy with a form of CrFeP, in space group Pnma, lies 15 meV per atom below the crystal."]}, "run_times": {"this_property": ["r²SCAN single point with independent-particle optics (9 atoms, 832 k-points, 142 bands, k·p interpolation between the k-points, spin-polarised): 7.0 min on 4 vCPUs (Intel Xeon)."]}}